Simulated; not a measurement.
{"material": "amorphous Ta₂O₅ on InAlAs₂", "family": "amorphous insulators on silicon, germanium and other cubic channels", "design": {"channel": "InAlAs2", "host": "Ta", "guest": null, "share": 0.3, "nitrogen": 0}, "what": "one periodic stack of amorphous Ta₂O₅ and InAlAs₂(001), with two interfaces", "formula": "Al24In24Ta38As40O107", "method": "A stack is periodic, with two abrupt interfaces on InAlAs₂(001), and has no native oxide, interlayer, hydrogen or fixed charge. Both of the channel's faces end in Al and In. The insulator has just enough extra anions to take the electrons of the faces' cut bonds. The channel is an unstrained, ordered cell of eight atoms, and not a random alloy. The insulator was melted and quenched between the faces by the learned potential PET-MAD, with every mass set to 25 u, under restraints that keep the channel whole, its back bonds free of anions, the anions apart and the film unpolarised. Then r²SCAN relaxed it for up to about eight steps at one k-point, with the channel's inner planes held, and lined up the two sides by the potentials at their atoms. The insulator's edges are medians over 6 cells of the glass alone, which PET-MAD quenched and r²SCAN relaxed. They are from PBE0 with 1/ε∞ of exact exchange, in one snapshot of PET-MAD's zero-point and 300 K vibrations. The channel's edges are HSE06's at r²SCAN's lattice, with the valence edge raised as spin–orbit coupling raises r²SCAN's. The code is our DFT code, but for the channel's lattice and spin–orbit shift and the glass's ε∞, which are VASP's.", "check_against_measurements": {"summary": "This method failed its check, against internal photoemission from one group on 12 channels and photoemission from seven groups on silicon. Between channels, a change in the insulator's conduction edge over the channel's valence edge was 0.68 eV off (root mean square), where 0.5 was allowed and predicting no change gives 0.70. A change of insulator was 0.69 eV off for electrons, against 0.64, and 0.87 for holes, against 0.92. Without silica, both were about twice as far off as predicting no change. Against internal photoemission, the conduction edges of insulators other than silica lay 0.5 eV too low on silicon, on average, and 0.5 eV too high on germanium. Barriers for holes were 0.7 eV too high on average, and Al₂O₃'s and HfO₂'s on silicon 0.9 to 2.3 eV too high. Nine of the alloy channels weren't compared, SiGe among them. The channel's gap, which the barrier for electrons subtracts, is unchecked, as are the density, the permittivity and the bonds.", "properties": {}}, "caveats": ["The potential feels no long-range field, and it sets where the ions near the interface end up, and so the interface's dipole. Melting eight pairs again in r²SCAN moved their mean barriers by up to 0.7 eV, and the standard errors leave that out.", "A stack has a gap if r²SCAN gives it over 0.3 eV at its one k-point. The others are averaged in, and the mean is unsound if they are the majority.", "By our own rule, a cell is partly crystallised if its cations' strongest Bragg peak is over half a perfect crystal's. Glassy ones have 0.15 to 0.4 of it, and some lie between.", "The hybrid's gaps of these glasses can miss those of real films by about 2 eV either way. Silica's is 9.9 eV against a measured 8.9 (Afanas'ev and Stesmans, 2000)."], "this_stack": {"electron_barrier_ev": 0.977, "hole_barrier_ev": 3.341, "r2scan_gap_at_one_k_point_ev": 1.657}, "mean_of_all_stacks": {"electron_barrier_ev": 0.984, "hole_barrier_ev": 3.334, "percent_with_a_gap": 100.0}, "partly_crystallised": false, "strongest_bragg_peak_of_the_cations": 0.267, "mean_atom_of_the_channel_faces": {"bonds_to_insulator_anions": 2.125, "bonds_to_insulator_cations": 0.125, "bonds_along_the_face": 0.0, "share_with_under_four_bonds": 0.0}, "largest_force_left_ev_angstrom": 0.121, "quench_ps": 13.8, "structure_from_learned_potential": {"lattice_angstrom": [[11.771, 0.0, 0.0], [0.0, 11.771, 0.0], [0.0, 0.0, 31.886]], "sites_fractional": [["Al", 0.9961, 0.0036, 0.4666], ["In", 0.2106, 0.1997, 0.4605], ["Al", 0.9842, 0.4994, 0.4529], ["In", 0.2887, 0.7831, 0.4553], ["Al", 0.5196, 0.9733, 0.4756], ["In", 0.7821, 0.2907, 0.4572], ["Al", 0.5312, 0.5034, 0.4741], ["In", 0.7205, 0.7061, 0.4537], ["As", 0.1093, 0.3628, 0.416], ["As", 0.3908, 0.1135, 0.4211], ["As", 0.1121, 0.876, 0.417], ["As", 0.4036, 0.6202, 0.4203], ["As", 0.6064, 0.3732, 0.4182], ["As", 0.8873, 0.1283, 0.416], ["As", 0.6074, 0.8671, 0.4144], ["As", 0.8811, 0.6255, 0.4066], ["Al", 0.9985, 0.2468, 0.3679], ["In", 0.2514, 0.0021, 0.3708], ["Al", 0.0048, 0.7545, 0.368], ["In", 0.2513, 0.4985, 0.3735], ["Al", 0.4916, 0.2427, 0.3717], ["In", 0.7486, 0.9998, 0.3711], ["Al", 0.4967, 0.7453, 0.3682], ["In", 0.7406, 0.4919, 0.3675], ["As", 0.1142, 0.125, 0.323], ["As", 0.3858, 0.375, 0.323], ["As", 0.1142, 0.625, 0.323], ["As", 0.3858, 0.875, 0.323], ["As", 0.6142, 0.125, 0.323], ["As", 0.8858, 0.375, 0.323], ["As", 0.6142, 0.625, 0.323], ["As", 0.8858, 0.875, 0.323], ["Al", 0.0, 0.0, 0.2769], ["In", 0.25, 0.25, 0.2769], ["Al", 0.0, 0.5, 0.2769], ["In", 0.25, 0.75, 0.2769], ["Al", 0.5, 0.0, 0.2769], ["In", 0.75, 0.25, 0.2769], ["Al", 0.5, 0.5, 0.2769], ["In", 0.75, 0.75, 0.2769], ["As", 0.1142, 0.375, 0.2307], ["As", 0.3858, 0.125, 0.2307], ["As", 0.1142, 0.875, 0.2307], ["As", 0.3858, 0.625, 0.2307], ["As", 0.6142, 0.375, 0.2307], ["As", 0.8858, 0.125, 0.2307], ["As", 0.6142, 0.875, 0.2307], ["As", 0.8858, 0.625, 0.2307], ["Al", 0.0, 0.25, 0.1846], ["In", 0.25, 0.0, 0.1846], ["Al", 0.0, 0.75, 0.1846], ["In", 0.25, 0.5, 0.1846], ["Al", 0.5, 0.25, 0.1846], ["In", 0.75, 0.0, 0.1846], ["Al", 0.5, 0.75, 0.1846], ["In", 0.75, 0.5, 0.1846], ["As", 0.1142, 0.125, 0.1384], ["As", 0.3858, 0.375, 0.1384], ["As", 0.1142, 0.625, 0.1384], ["As", 0.3858, 0.875, 0.1384], ["As", 0.6142, 0.125, 0.1384], ["As", 0.8858, 0.375, 0.1384], ["As", 0.6142, 0.625, 0.1384], ["As", 0.8858, 0.875, 0.1384], ["Al", 0.9912, 0.0033, 0.0931], ["In", 0.2427, 0.2584, 0.0934], ["Al", 0.0001, 0.5038, 0.0911], ["In", 0.2418, 0.7622, 0.0894], ["Al", 0.5004, 0.9951, 0.0919], ["In", 0.7423, 0.254, 0.0942], ["Al", 0.4951, 0.5091, 0.0913], ["In", 0.7518, 0.7508, 0.0882], ["As", 0.1131, 0.3821, 0.044], ["As", 0.3656, 0.113, 0.0528], ["As", 0.078, 0.8653, 0.0485], ["As", 0.3889, 0.6383, 0.042], ["As", 0.6043, 0.3754, 0.0482], ["As", 0.8682, 0.1255, 0.0478], ["As", 0.6156, 0.8793, 0.0412], ["As", 0.8868, 0.6178, 0.0395], ["Al", 0.9927, 0.2441, 0.0041], ["In", 0.203, 0.0122, 0.0116], ["Al", 0.9871, 0.6989, 0.9751], ["In", 0.2364, 0.5283, 0.9994], ["Al", 0.4732, 0.2445, 0.0113], ["In", 0.7311, 0.0213, 0.9912], ["Al", 0.5271, 0.7386, 0.9924], ["In", 0.7849, 0.4376, 0.0064], ["Ta", 0.0166, 0.0774, 0.9262], ["O", 0.6562, 0.2163, 0.7894], ["O", 0.0178, 0.424, 0.7405], ["O", 0.9788, 0.2219, 0.9099], ["O", 0.2348, 0.3896, 0.6047], ["O", 0.4353, 0.2619, 0.7607], ["O", 0.2183, 0.8194, 0.6278], ["O", 0.898, 0.9311, 0.4987], ["O", 0.6303, 0.6395, 0.9772], ["O", 0.5492, 0.8014, 0.6529], ["O", 0.271, 0.4789, 0.9374], ["Ta", 0.3058, 0.5771, 0.8795], ["Ta", 0.8164, 0.5543, 0.534], ["O", 0.8142, 0.569, 0.7407], ["O", 0.1398, 0.8305, 0.7894], ["O", 0.8686, 0.448, 0.484], ["O", 0.3004, 0.4053, 0.8656], ["O", 0.902, 0.3278, 0.973], ["Ta", 0.587, 0.2556, 0.7377], ["O", 0.1955, 0.1424, 0.7227], ["Ta", 0.8382, 0.3228, 0.9081], ["O", 0.3202, 0.1936, 0.6538], ["O", 0.3478, 0.1877, 0.8443], ["O", 0.6294, 0.7269, 0.764], ["O", 0.9163, 0.7489, 0.8668], ["O", 0.6572, 0.5671, 0.4926], ["O", 0.3424, 0.485, 0.7883], ["Ta", 0.8525, 0.0907, 0.7319], ["O", 0.7814, 0.598, 0.5917], ["O", 0.7481, 0.2029, 0.5128], ["Ta", 0.1387, 0.7801, 0.7352], ["O", 0.8034, 0.7182, 0.5163], ["O", 0.5008, 0.3682, 0.8302], ["O", 0.4789, 0.0698, 0.5176], ["O", 0.8163, 0.2129, 0.8601], ["O", 0.1485, 0.041, 0.6302], ["O", 0.9771, 0.1923, 0.7473], ["O", 0.5, 0.8066, 0.9441], ["O", 0.1274, 0.3138, 0.6799], ["O", 0.7768, 0.7928, 0.9349], ["O", 0.8779, 0.0064, 0.9457], ["Ta", 0.5187, 0.9126, 0.9029], ["O", 0.6474, 0.921, 0.5029], ["O", 0.7661, 0.403, 0.5588], ["O", 0.5571, 0.9085, 0.7276], ["Ta", 0.2266, 0.0394, 0.6795], ["Ta", 0.677, 0.8899, 0.6895], ["O", 0.5361, 0.1964, 0.6816], ["Ta", 0.9744, 0.5701, 0.7545], ["O", 0.967, 0.9338, 0.6061], ["O", 0.9909, 0.9842, 0.8786], ["O", 0.1401, 0.9188, 0.7052], ["O", 0.3699, 0.3187, 0.9828], ["Ta", 0.5827, 0.1671, 0.9232], ["O", 0.9669, 0.5662, 0.5458], ["Ta", 0.186, 0.7945, 0.938], ["O", 0.7282, 0.2221, 0.9355], ["O", 0.2708, 0.4719, 0.7001], ["Ta", 0.7733, 0.8878, 0.5334], ["O", 0.0741, 0.13, 0.9831], ["O", 0.4386, 0.4487, 0.5116], ["Ta", 0.2564, 0.85, 0.8324], ["O", 0.148, 0.6073, 0.7587], ["Ta", 0.7291, 0.1099, 0.8291], ["O", 0.2432, 0.2137, 0.9155], ["Ta", 0.7566, 0.2494, 0.567], ["O", 0.2245, 0.5194, 0.5459], ["O", 0.6433, 0.5809, 0.6791], ["Ta", 0.3563, 0.3188, 0.8105], ["O", 0.4651, 0.5487, 0.8819], ["O", 0.2884, 0.7333, 0.7227], ["O", 0.5507, 0.5961, 0.6093], ["O", 0.8453, 0.0651, 0.7898], ["O", 0.2717, 0.8814, 0.9732], ["Ta", 0.3258, 0.3888, 0.5474], ["O", 0.7593, 0.7624, 0.6686], ["Ta", 0.3062, 0.5705, 0.7427], ["Ta", 0.6835, 0.6908, 0.6215], ["O", 0.3943, 0.8681, 0.7949], ["O", 0.6234, 0.9961, 0.7974], ["O", 0.0984, 0.0898, 0.486], ["Ta", 0.5523, 0.8631, 0.7889], ["O", 0.4694, 0.5833, 0.7237], ["O", 0.9966, 0.7105, 0.7217], ["Ta", 0.2695, 0.3483, 0.657], ["O", 0.717, 0.0006, 0.6488], ["O", 0.1624, 0.8149, 0.8785], ["O", 0.1331, 0.6636, 0.9749], ["O", 0.4396, 0.3985, 0.6553], ["Ta", 0.4809, 0.1966, 0.6248], ["O", 0.9181, 0.6192, 0.9337], ["Ta", 0.1242, 0.8974, 0.5919], ["O", 0.4929, 0.3011, 0.9136], ["Ta", 0.3899, 0.8119, 0.6411], ["O", 0.0724, 0.7696, 0.5631], ["O", 0.3038, 0.688, 0.9225], ["O", 0.8774, 0.1949, 0.602], ["O", 0.7, 0.8068, 0.5825], ["O", 0.6417, 0.5293, 0.8008], ["O", 0.7933, 0.9363, 0.7254], ["O", 0.7815, 0.0169, 0.5687], ["Ta", 0.1045, 0.2772, 0.7387], ["O", 0.2305, 0.9721, 0.5546], ["Ta", 0.8609, 0.0432, 0.6235], ["O", 0.4196, 0.8384, 0.5843], ["O", 0.2371, 0.7306, 0.5127], ["O", 0.6341, 0.9974, 0.9337], ["O", 0.4042, 0.8858, 0.4951], ["Ta", 0.2912, 0.0726, 0.8839], ["O", 0.6192, 0.4065, 0.7313], ["O", 0.1725, 0.017, 0.9208], ["O", 0.7596, 0.4665, 0.9425], ["O", 0.2006, 0.3066, 0.7838], ["O", 0.2192, 0.0098, 0.8355], ["O", 0.6301, 0.2191, 0.5999], ["O", 0.7351, 0.1816, 0.7166], ["Ta", 0.4883, 0.5491, 0.6617], ["O", 0.6823, 0.6137, 0.8822], ["O", 0.0814, 0.5921, 0.4759], ["O", 0.7016, 0.3821, 0.8751], ["O", 0.4437, 0.0585, 0.6], ["Ta", 0.8695, 0.8848, 0.8953], ["O", 0.0207, 0.825, 0.9464], ["O", 0.3675, 0.6531, 0.6504], ["O", 0.5648, 0.8412, 0.853], ["O", 0.5648, 0.1547, 0.9844], ["Ta", 0.9755, 0.5947, 0.873], ["Ta", 0.1254, 0.6342, 0.5297], ["O", 0.3055, 0.6849, 0.8357], ["O", 0.3616, 0.9106, 0.8794], ["Ta", 0.596, 0.4792, 0.8542], ["Ta", 0.3375, 0.3354, 0.9242], ["O", 0.7699, 0.9612, 0.8619], ["O", 0.2551, 0.2848, 0.5165], ["O", 0.4333, 0.0657, 0.9174], ["O", 0.4234, 0.2966, 0.5826], ["Ta", 0.7403, 0.6312, 0.9346], ["O", 0.922, 0.4446, 0.8809], ["O", 0.5987, 0.1161, 0.8671], ["O", 0.9591, 0.5809, 0.8117], ["Ta", 0.3904, 0.9696, 0.5493], ["Ta", 0.6536, 0.5756, 0.7441], ["O", 0.3595, 0.9471, 0.6732], ["O", 0.9265, 0.0692, 0.6767], ["O", 0.1275, 0.582, 0.8786]]}, "structure_after_r2scan": {"lattice_angstrom": [[11.771, 0.0, 0.0], [0.0, 11.771, 0.0], [0.0, 0.0, 31.886]], "sites_fractional": [["Al", 0.0018, 0.0093, 0.4665], ["In", 0.2164, 0.204, 0.4607], ["Al", 0.9919, 0.5015, 0.4527], ["In", 0.2928, 0.7849, 0.455], ["Al", 0.5209, 0.9822, 0.4746], ["In", 0.7899, 0.2936, 0.4565], ["Al", 0.538, 0.5057, 0.4742], ["In", 0.7283, 0.7131, 0.4531], ["As", 0.1138, 0.3636, 0.4157], ["As", 0.3946, 0.1166, 0.4212], ["As", 0.1152, 0.8768, 0.4177], ["As", 0.4076, 0.6214, 0.4208], ["As", 0.6103, 0.3725, 0.4191], ["As", 0.8907, 0.13, 0.4154], ["As", 0.6104, 0.8696, 0.4148], ["As", 0.8861, 0.6278, 0.407], ["Al", 0.0009, 0.2488, 0.3674], ["In", 0.253, 0.0031, 0.3709], ["Al", 0.0073, 0.7567, 0.3678], ["In", 0.2538, 0.5008, 0.3733], ["Al", 0.4952, 0.2451, 0.3713], ["In", 0.7507, 0.0015, 0.3707], ["Al", 0.4992, 0.7468, 0.3682], ["In", 0.743, 0.4943, 0.3681], ["As", 0.1142, 0.125, 0.323], ["As", 0.3858, 0.375, 0.323], ["As", 0.1142, 0.625, 0.323], ["As", 0.3858, 0.875, 0.323], ["As", 0.6142, 0.125, 0.323], ["As", 0.8858, 0.375, 0.323], ["As", 0.6142, 0.625, 0.323], ["As", 0.8858, 0.875, 0.323], ["Al", 0.0, 0.0, 0.2769], ["In", 0.25, 0.25, 0.2769], ["Al", 0.0, 0.5, 0.2769], ["In", 0.25, 0.75, 0.2769], ["Al", 0.5, 0.0, 0.2769], ["In", 0.75, 0.25, 0.2769], ["Al", 0.5, 0.5, 0.2769], ["In", 0.75, 0.75, 0.2769], ["As", 0.1142, 0.375, 0.2307], ["As", 0.3858, 0.125, 0.2307], ["As", 0.1142, 0.875, 0.2307], ["As", 0.3858, 0.625, 0.2307], ["As", 0.6142, 0.375, 0.2307], ["As", 0.8858, 0.125, 0.2307], ["As", 0.6142, 0.875, 0.2307], ["As", 0.8858, 0.625, 0.2307], ["Al", 0.0, 0.25, 0.1846], ["In", 0.25, 0.0, 0.1846], ["Al", 0.0, 0.75, 0.1846], ["In", 0.25, 0.5, 0.1846], ["Al", 0.5, 0.25, 0.1846], ["In", 0.75, 0.0, 0.1846], ["Al", 0.5, 0.75, 0.1846], ["In", 0.75, 0.5, 0.1846], ["As", 0.1142, 0.125, 0.1384], ["As", 0.3858, 0.375, 0.1384], ["As", 0.1142, 0.625, 0.1384], ["As", 0.3858, 0.875, 0.1384], ["As", 0.6142, 0.125, 0.1384], ["As", 0.8858, 0.375, 0.1384], ["As", 0.6142, 0.625, 0.1384], ["As", 0.8858, 0.875, 0.1384], ["Al", 0.9955, 0.0009, 0.0927], ["In", 0.2433, 0.2568, 0.0943], ["Al", 0.0022, 0.503, 0.0911], ["In", 0.2437, 0.7599, 0.0889], ["Al", 0.5018, 0.9954, 0.092], ["In", 0.7443, 0.2515, 0.0941], ["Al", 0.4972, 0.5098, 0.0912], ["In", 0.7527, 0.7486, 0.089], ["As", 0.1188, 0.383, 0.0443], ["As", 0.3678, 0.1145, 0.0529], ["As", 0.0831, 0.8655, 0.0462], ["As", 0.3969, 0.6418, 0.0409], ["As", 0.6089, 0.3774, 0.0484], ["As", 0.876, 0.1265, 0.0473], ["As", 0.6195, 0.8776, 0.0415], ["As", 0.8918, 0.6203, 0.0396], ["Al", 0.0009, 0.2471, 0.0042], ["In", 0.2129, 0.0111, 0.0094], ["Al", 0.0004, 0.6984, 0.9757], ["In", 0.2509, 0.5201, 0.9998], ["Al", 0.4729, 0.2511, 0.0131], ["In", 0.7566, 0.0007, 0.9933], ["Al", 0.5351, 0.7433, 0.9899], ["In", 0.7904, 0.439, 0.0071], ["Ta", 0.0314, 0.0816, 0.9261], ["O", 0.6617, 0.2125, 0.7918], ["O", 0.0296, 0.4197, 0.7424], ["O", 0.986, 0.2234, 0.9089], ["O", 0.2434, 0.3967, 0.6055], ["O", 0.4478, 0.2616, 0.7606], ["O", 0.2345, 0.8251, 0.6294], ["O", 0.9023, 0.9383, 0.4987], ["O", 0.6393, 0.6431, 0.9761], ["O", 0.5659, 0.8072, 0.6527], ["O", 0.2817, 0.4793, 0.9361], ["Ta", 0.3197, 0.5763, 0.8798], ["Ta", 0.8174, 0.5574, 0.5317], ["O", 0.8274, 0.5636, 0.7411], ["O", 0.1535, 0.8297, 0.7915], ["O", 0.8754, 0.4488, 0.483], ["O", 0.3136, 0.4059, 0.865], ["O", 0.912, 0.3316, 0.9725], ["Ta", 0.6, 0.2532, 0.7384], ["O", 0.2105, 0.1414, 0.7233], ["Ta", 0.8474, 0.3253, 0.9098], ["O", 0.3339, 0.1954, 0.6549], ["O", 0.3638, 0.1879, 0.845], ["O", 0.6481, 0.7282, 0.7607], ["O", 0.9319, 0.7465, 0.8667], ["O", 0.6659, 0.5685, 0.4921], ["O", 0.3569, 0.4833, 0.7888], ["Ta", 0.8676, 0.0879, 0.7343], ["O", 0.7841, 0.6013, 0.5891], ["O", 0.7628, 0.204, 0.5123], ["Ta", 0.1519, 0.7785, 0.7376], ["O", 0.8025, 0.7271, 0.5154], ["O", 0.5157, 0.3693, 0.8305], ["O", 0.4764, 0.0764, 0.5171], ["O", 0.8147, 0.2094, 0.8633], ["O", 0.1623, 0.0431, 0.6319], ["O", 0.9942, 0.1866, 0.7496], ["O", 0.5201, 0.8145, 0.9411], ["O", 0.1455, 0.3169, 0.6821], ["O", 0.7961, 0.7949, 0.9368], ["O", 0.8984, 0.0041, 0.9464], ["Ta", 0.5421, 0.9215, 0.9], ["O", 0.6509, 0.9371, 0.5029], ["O", 0.7773, 0.4051, 0.5574], ["O", 0.574, 0.911, 0.7271], ["Ta", 0.2412, 0.0374, 0.6807], ["Ta", 0.6957, 0.8885, 0.6905], ["O", 0.5513, 0.1975, 0.6815], ["Ta", 0.987, 0.567, 0.7557], ["O", 0.9794, 0.941, 0.6059], ["O", 0.0087, 0.9843, 0.8788], ["O", 0.1566, 0.9165, 0.707], ["O", 0.3737, 0.3266, 0.983], ["Ta", 0.5944, 0.1647, 0.9281], ["O", 0.9687, 0.5778, 0.5422], ["Ta", 0.2032, 0.7867, 0.9394], ["O", 0.735, 0.231, 0.9386], ["O", 0.2903, 0.4771, 0.6993], ["Ta", 0.776, 0.8974, 0.5328], ["O", 0.0835, 0.135, 0.9826], ["O", 0.449, 0.4533, 0.5136], ["Ta", 0.2756, 0.8509, 0.8328], ["O", 0.1613, 0.6029, 0.7583], ["Ta", 0.7342, 0.1056, 0.8311], ["O", 0.2532, 0.2158, 0.9146], ["Ta", 0.7677, 0.2511, 0.5663], ["O", 0.2337, 0.5265, 0.5458], ["O", 0.655, 0.5821, 0.6787], ["Ta", 0.3725, 0.3183, 0.8111], ["O", 0.4793, 0.5465, 0.8831], ["O", 0.3042, 0.7346, 0.7278], ["O", 0.5574, 0.6023, 0.6101], ["O", 0.8535, 0.0674, 0.7923], ["O", 0.2876, 0.8763, 0.9736], ["Ta", 0.3338, 0.393, 0.5481], ["O", 0.7765, 0.7626, 0.6661], ["Ta", 0.321, 0.5713, 0.7439], ["Ta", 0.6922, 0.6965, 0.6205], ["O", 0.4094, 0.8672, 0.7938], ["O", 0.6363, 0.9944, 0.7968], ["O", 0.104, 0.0951, 0.4865], ["Ta", 0.5678, 0.8602, 0.7884], ["O", 0.4858, 0.5827, 0.7252], ["O", 0.0081, 0.7102, 0.7251], ["Ta", 0.2846, 0.3509, 0.6568], ["O", 0.7306, 0.0015, 0.6505], ["O", 0.1867, 0.8165, 0.8802], ["O", 0.1455, 0.6577, 0.9755], ["O", 0.4541, 0.4009, 0.6545], ["Ta", 0.4925, 0.1958, 0.6245], ["O", 0.9313, 0.6173, 0.9345], ["Ta", 0.1357, 0.8983, 0.5933], ["O", 0.5041, 0.2969, 0.9135], ["Ta", 0.4063, 0.8192, 0.6404], ["O", 0.0833, 0.7666, 0.5679], ["O", 0.3239, 0.6846, 0.9235], ["O", 0.8875, 0.2001, 0.6027], ["O", 0.7064, 0.8131, 0.5818], ["O", 0.6502, 0.5356, 0.8007], ["O", 0.8142, 0.9325, 0.7263], ["O", 0.7882, 0.0239, 0.57], ["Ta", 0.1189, 0.2754, 0.7401], ["O", 0.237, 0.9737, 0.5548], ["Ta", 0.8729, 0.0489, 0.6242], ["O", 0.4346, 0.8388, 0.5831], ["O", 0.2336, 0.7433, 0.5125], ["O", 0.6511, 0.0014, 0.9389], ["O", 0.4115, 0.8872, 0.4949], ["Ta", 0.3074, 0.0723, 0.8851], ["O", 0.6355, 0.4036, 0.7324], ["O", 0.1888, 0.02, 0.9225], ["O", 0.7691, 0.4689, 0.9429], ["O", 0.2162, 0.306, 0.7843], ["O", 0.2337, 0.0093, 0.8369], ["O", 0.6379, 0.2226, 0.5982], ["O", 0.7493, 0.1779, 0.7198], ["Ta", 0.4985, 0.5529, 0.6626], ["O", 0.6983, 0.6166, 0.8824], ["O", 0.0929, 0.5916, 0.475], ["O", 0.716, 0.3872, 0.875], ["O", 0.4545, 0.0572, 0.6003], ["Ta", 0.8906, 0.8826, 0.8957], ["O", 0.0368, 0.8196, 0.9445], ["O", 0.3813, 0.6632, 0.6535], ["O", 0.582, 0.8374, 0.8508], ["O", 0.5622, 0.1622, 0.9855], ["Ta", 0.9891, 0.5926, 0.8742], ["Ta", 0.1307, 0.637, 0.5293], ["O", 0.3201, 0.6833, 0.8355], ["O", 0.3859, 0.9157, 0.8762], ["Ta", 0.6099, 0.4831, 0.8543], ["Ta", 0.3494, 0.3354, 0.9235], ["O", 0.7861, 0.9564, 0.8634], ["O", 0.2616, 0.2933, 0.516], ["O", 0.4439, 0.0626, 0.9207], ["O", 0.4268, 0.294, 0.5833], ["Ta", 0.7533, 0.6337, 0.9353], ["O", 0.9349, 0.4432, 0.8816], ["O", 0.6054, 0.0896, 0.8712], ["O", 0.9731, 0.578, 0.8127], ["Ta", 0.3968, 0.9699, 0.5485], ["Ta", 0.6672, 0.5741, 0.7433], ["O", 0.3778, 0.9505, 0.6747], ["O", 0.938, 0.0737, 0.6774], ["O", 0.1417, 0.584, 0.8794]]}, "definitions": "The barrier for holes is the channel's valence edge less the insulator's, and that for electrons is the insulator's conduction edge less the channel's. By our own rule, the glass's valence edge passes over one filled level for every 20 anions, which in oxides usually puts it 0.2 to 0.7 eV under the highest, and with nitrogen can put it further. Its conduction edge passes over up to as many empty levels that are spread over fewer than ten atoms.", "run_times": ["r²SCAN and HSE06 on the channel's crystal in our DFT code (8 atoms): 322 s on 16 vCPUs (Intel Xeon).", "melt, quench and vibrations of the glass with PET-MAD, 6 runs (98 atoms): 900 to 1,981 s each on 4 vCPUs (AMD EPYC, Intel Xeon).", "r²SCAN relaxation of the glass in our DFT code, 6 runs (98 atoms): 135 to 507 s each on 16 vCPUs (AMD EPYC, Intel Xeon).", "levels of the glass in our DFT code, once with HSE06 and twice with dielectric-dependent PBE0, 6 runs (98 atoms): 205 to 414 s each on 16 vCPUs (AMD EPYC).", "melt and quench of the insulator on the channel with PET-MAD, 10 runs (233 atoms): 601 to 1,482 s each on 16 vCPUs (AMD EPYC, Intel Xeon).", "r²SCAN relaxation of the stack in our DFT code, 10 runs (233 atoms): 204 to 470 s each on 16 vCPUs (AMD EPYC, Intel Xeon)."]}